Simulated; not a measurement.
{"formula": "InAl2Sb3", "space_group": "Cc", "property": "second-order optical susceptibility", "method": {"name": "r²SCAN perturbation theory to third order, for the electrons at low frequency with the ions held, on the structure from r²SCAN+rVV10", "program": "The DFT code, with our own scripts for the figures over directions", "known_error": "In our tests on CdTe, ZnGeP₂, GaAs and ZnO, whose gaps in r²SCAN are under 1.5 eV, the largest entries were 1.2, 1.2, 1.35 and 3.2 times those measured with infrared light (ZnO's by Zu et al., arXiv:2304.14532), and a smaller entry was far rougher."}, "notes": ["The response has local fields but no excitons, and keeps r²SCAN's own gap, which is about 1.4 eV on its k-mesh, though a mesh can miss the band edges.", "d is half of χ⁽²⁾, in Voigt's notation with x along a, y along b and z normal to both. Symmetry, and Kleinman's at low frequency, gives the entries that aren't listed, and all change sign in the inverted crystal.", "A powder's d is Kurtz and Perry's root mean square over orientations, which ignores phase matching. The largest d is a size, without its sign.", "The values leave out spin–orbit coupling.", "The remaining notes are on the crystal's structure and ground state.", "The gap in r²SCAN+rVV10 is typically 20 to 30% too narrow, by our tests.", "With spin–orbit coupling a gap in r²SCAN+rVV10 is usually too narrow, so it needn't be nearer the real one than the gap without."], "values": {"powder_d_pm_per_V": 91.7, "largest_d_with_pump_and_harmonic_polarised_alike_pm_per_V": 127, "light_polarised_for_that_d": "along z", "d_pm_per_V": {"d33": 127, "d12": 88.8, "d11": -88.1, "d32": -62.3, "d31": -61.9, "d13": 1.74}, "refractive_indices_for_light_polarised": {"at θ = 39° from z and φ = 180° from x": 3.349, "along b": 3.363, "at θ = 51° from z and φ = 0° from x": 3.373}, "miller_ratio_pm_per_V": 0.084}, "structure": {"cell": {"a": 7.675, "b": 13.308, "c": 7.675, "beta": 109.31}, "sites": [["In", "4a", 0, 0.0856, 0], ["Al", "4a", 0.0003, 0.253, 0.5006], ["Al", "4a", 0.0006, 0.4171, 1.0001], ["Sb", "4a", 0.1111, 0.4177, 0.3686], ["Sb", "4a", 0.1311, 0.2583, 0.8701], ["Sb", "4a", 0.1344, 0.0909, 0.3869]], "relaxed_in": "r²SCAN+rVV10", "starting_structure": "a calculated one from the Alexandria database"}, "ground_state": {"method": "r²SCAN+rVV10", "program": "dft", "energy_above_hull_meV_per_atom": 1, "magnetic_order": "none"}, "notes_on_the_results": {"notes": ["Miller's ratio is the powder's d over the cube of the mean linear susceptibility. The run bounds its own numerical error at 0.04 pm/V in an entry of d."]}, "run_times": {"this_property": ["r²SCAN DFPT Raman tensors and χ⁽²⁾ with their ground state (12 atoms, 3×3×3 k-mesh, 8×8×8 k-mesh for the density and further k-points of its own for the field's response): 35 min on 16 vCPUs (AMD EPYC)."]}}